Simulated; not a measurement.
{"formula": "NaLaS2", "space_group": "R-3m", "property": "spin–orbit splittings at the band edges", "method": {"name": "r²SCAN with spin–orbit coupling", "program": "dft", "known_error": "In our tests on 11 semiconductors with no atom heavier than tellurium, r²SCAN's split-off energies were typically 5% under the measured ones (in Carrier and Wei, arXiv:cond-mat/0403409), while its gaps are usually too narrow, and its spin splittings have had only one test against measurement (Sakano et al., arXiv:1205.3005)."}, "notes": ["The bands, and so the gap, were made self-consistent with spin–orbit coupling, with no atom moved.", "The crystal has an inversion, which with time reversal keeps every level twofold, so no band's spins are split.", "Coordinates of k are in the reciprocal axes of the conventional cell.", "The remaining notes are on the crystal's structure and ground state.", "The gap in r²SCAN+rVV10 is typically 20 to 30% too narrow, by our tests."], "structure": {"cell": {"a": 4.208, "c": 19.646}, "sites": [["Na", "3a", 0, 0, 0], ["La", "3b", 0, 0, 0.5], ["S", "6c", 0, 0, 0.2464]], "relaxed_in": "r²SCAN+rVV10", "starting_structure": "a calculated one from the Alexandria database"}, "values": {"r²SCAN_gap_without_the_coupling_eV": 2.87, "r²SCAN_gap_with_the_coupling_eV": 2.87, "valence_top_at": "near k = (0.07, 0.08, 0.05)", "conduction_bottom_at": "zone-boundary point k = (0, 0.5, 1)", "valence_spin_splitting_meV": 0, "valence_spin_splitting_coefficient_α_eV_Å": 0, "conduction_spin_splitting_meV": 0, "conduction_spin_splitting_coefficient_α_eV_Å": 0}, "ground_state": {"method": "r²SCAN+rVV10", "program": "dft", "energy_above_hull_meV_per_atom": 0, "magnetic_order": "none"}, "notes_on_the_results": {"notes": ["Without the coupling, neither edge is a threefold level that lies clear of the other bands, so no split-off energy is given."]}, "run_times": {"this_property": ["r²SCAN single point, 2 runs (4 atoms): 3 s (108 k-points) and 5 s (392 k-points) on 4 vCPUs (AMD EPYC).", "r²SCAN single point with band energies, 2 runs (4 atoms, 108 k-points): 3 s (bands at 27 k-points) and 4 s (bands at 69 k-points) on 4 vCPUs (AMD EPYC).", "r²SCAN+SOC single point with band energies (4 atoms, 108 k-points, with a search for the band edges over many further k-points): 6 s on 16 vCPUs (Intel Xeon).", "Together these used 2.6 vCPU-minutes."]}}